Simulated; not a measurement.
{"formula": "Sc6Ir7Al16", "space_group": "Fm-3m", "property": "magnetic moments under pressure", "method": {"name": "r²SCAN, from cells of slightly less and more volume with the shape and atoms relaxed, at 0 K", "program": "dft", "known_error": "In our tests of r²SCAN on three strongly magnetic metals, the net moment's fall with pressure was within 12% of the measured one in two of them, but three times too small in YFe₂, and in 29 crystals whose d ln m/d ln V was 1 or more, another meta-GGA found no magnetic order in half, and typically differed by a factor of two in the rest."}, "notes": ["The values leave out spin–orbit coupling."], "caution": "The crystal's structure or ground state is in some doubt; see the notes after the results.", "structure": {"cell": {"a": 12.308}, "sites": [["Sc", "24e", 0.2921, 0, 0], ["Ir", "4a", 0, 0, 0], ["Ir", "24d", 0, 0.25, 0.25], ["Al", "32f", 0.12, 0.12, 0.12], ["Al", "32f", 0.3332, 0.3332, 0.3332]], "relaxed_in": "r²SCAN", "starting_structure": "a calculated one from the Materials Project"}, "values": {"log_moment_slope_with_log_volume": null, "hydrostatic_bulk_modulus_GPa": 154}, "ground_state": {"method": "r²SCAN", "program": "dft", "energy_above_hull_meV_per_atom": 6, "magnetic_order": "ferromagnetic", "kind_of_order_is_decided_in_this_method": false}, "notes_on_the_results": {"notes": ["With 2% less and more volume (steps of 0.02 in ln V), and the shape and atoms relaxed, in the same magnetic order, the pressure changes by +3.20 and −2.94 GPa, which is a bulk modulus of 154 GPa.", "The moments are too weak for a slope, at 0.044 μB per atom. From the squeezed cell to the stretched one, the integral of the spin density's size is 0.047, 0.044 and 0.040 μB per atom.", "The remaining notes are on the crystal's structure and ground state.", "The magnetic order is undecided, since the lowest states are too close to rank with confidence. DFT often gives a metal weak moments that the real one lacks, so this one's may not be real."]}, "run_times": {"this_property": ["r²SCAN relaxation in a fixed cell, 3 runs (29 atoms, 6×6×6 k-mesh, spin-polarised): from 36 s (3 steps) to 51 s (4 steps) on 16 vCPUs (AMD EPYC), summing to 2.2 min."]}}